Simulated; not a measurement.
{"material": "Ta(110) on Pd-ended PdCoO₂(0001) (delafossite structure)", "family": "metal films on ceramics with which they would react", "design": {"metal": "Ta(110)", "substrate": "PdCoO2(0001):Pd"}, "interface": "Ta(110) on Pd-ended PdCoO₂(0001) (delafossite structure)", "metal_structure": "bcc", "model": "A clean film on a clean face, at 0 K. It is strained to a common cell with at least six of its atoms to a layer, and never to a smaller one or a multiple of that, even where the two lattices match, so it usually meets the face at many different sites. The work of adhesion is the work to part them, or twice the metal's surface energy if that is less. The contact angle follows from it by the Young–Dupré equation.", "method": "r²SCAN+rVV10 with PAW at 450 eV, in the DFT code. The learned potential PET-MAD searched for the face's reconstruction and the film's placing, and DFT relaxed the lowest that it found, with the ceramic's lower half held and the film's outer layers rigid. There is no dipole correction. Each material's crystal and surface energy, and an insulator's band edges, were calculated once beforehand, and aren't among this design's timed runs.", "check_against_measurements": {"summary": "This method failed its check. On 45 pairs that would react, changes in the work of adhesion were 1.3 J/m² from those of liquid drops, mostly read at second hand, where 0.45 was allowed and predicting none gives 0.94. Under half of the large changes had the right sign. The drops' works were divided by 0.78, for temperature. A real drop lies on the products of its reaction, while this film lies on the unreacted crystal. The angle was not scored, and the height and any barrier are unchecked.", "properties": {}}, "warnings": ["This face's ending names its highest atoms, or an ionic crystal's highest cation, which needn't make up its whole outer plane."], "caution": "Some of these results are doubtful; see the notes after them.", "work_of_adhesion_J_per_m2": 5.72, "work_to_part_J_per_m2": 6.33, "work_to_part_before_sides_relax_J_per_m2": 6.59, "work_to_part_by_PET_MAD_J_per_m2": 5.33, "given_back_as_sides_relax_J_per_m2": {"film": 0.06, "ceramic": 0.19}, "contact_angle_degrees": 0, "metal_surface_energy_J_per_m2": 2.86, "ceramic_surface_energy_mean_of_both_faces_J_per_m2": 2.5, "first_layer_above_highest_ceramic_atom_angstrom": 2.16, "first_layer_to_nearest_ceramic_atom": {"Ta–Pd": {"least_angstrom": 2.44, "mean_angstrom": 2.56, "film_atoms": 11, "film_atoms_near_the_least": 11, "near_means_within_angstrom": 0.35}, "Ta–O": {"least_angstrom": 4.44, "mean_angstrom": 4.52, "film_atoms": 11, "film_atoms_near_the_least": 11, "near_means_within_angstrom": 0.35}, "Ta–Co": {"least_angstrom": 5.32, "mean_angstrom": 5.42, "film_atoms": 11, "film_atoms_near_the_least": 11, "near_means_within_angstrom": 0.35}}, "in_the_top_angstrom_of_a_cell_of_the_bare_face": "1 Pd", "area_angstrom2": 82.3, "film_principal_strains": [0.0192, -0.0443], "angle_as_laid_between_film_shortest_in_plane_bond_and_face_shortest_repeat_degrees": 13.9, "k_mesh": [3, 3, 1], "crystals": ["PdCoO₂ is indexed in R-3m, with a = 2.814 Å, c = 17.721 Å, as DFT relaxed it. It started from the Materials Project's entry mp-18919, which PET-MAD relaxed first."], "structure_relaxed_by_PET_MAD": {"cell_angstrom": [[-8.441, 0.0, 0.0], [0.0, -9.747, 0.0], [0.0, 0.0, 30.268]], "elements": ["Pd", "Pd", "Pd", "Pd", "Pd", "Pd", "Pd", "Pd", "Pd", "Pd", "Pd", "Pd", "O", "O", "O", "O", "O", "O", "O", "O", "O", "O", "O", "O", "Co", "Co", "Co", "Co", "Co", "Co", "Co", "Co", "Co", "Co", "Co", "Co", "O", "O", "O", "O", "O", "O", "O", "O", "O", "O", "O", "O", "Pd", "Pd", "Pd", "Pd", "Pd", "Pd", "Pd", "Pd", "Pd", "Pd", "Pd", "Pd", "O", "O", "O", "O", "O", "O", "O", "O", "O", "O", "O", "O", "Co", "Co", "Co", "Co", "Co", "Co", "Co", "Co", "Co", "Co", "Co", "Co", "O", "O", "O", "O", "O", "O", "O", "O", "O", "O", "O", "O", "Ta", "Ta", "Ta", "Ta", "Ta", "Ta", "Ta", "Ta", "Ta", "Ta", "Ta", "Ta", "Ta", "Ta", "Ta", "Ta", "Ta", "Ta", "Ta", "Ta", "Ta", "Ta", "Ta", "Ta", "Ta", "Ta", "Ta", "Ta", "Ta", "Ta", "Ta", "Ta", "Ta", "Ta", "Ta", "Ta", "Ta", "Ta", "Ta", "Ta", "Ta", "Ta", "Ta", "Ta"], "positions_angstrom": [[-5.613, -3.284, 15.412], [-4.137, -0.814, 15.427], [-5.675, -8.125, 15.374], [-4.391, -5.862, 15.39], [-2.888, -3.196, 15.447], [-1.126, -0.836, 15.453], [-2.748, -8.32, 15.357], [-1.703, -5.616, 15.45], [-8.375, -3.257, 15.454], [-6.856, -0.706, 15.394], [-8.536, -7.899, 15.35], [-7.141, -5.654, 15.431], [-5.631, -3.25, 13.264], [-4.218, -0.81, 13.266], [-5.636, -8.121, 13.24], [-4.238, -5.692, 13.259], [-2.82, -3.242, 13.291], [-1.396, -0.808, 13.284], [-2.82, -8.118, 13.231], [-1.425, -5.683, 13.279], [-8.441, -3.249, 13.294], [-7.03, -0.809, 13.256], [-8.447, -8.12, 13.228], [-7.047, -5.685, 13.268], [-7.04, -2.438, 12.32], [-5.628, -0.002, 12.303], [-7.043, -7.305, 12.298], [-5.64, -4.87, 12.312], [-4.224, -2.437, 12.32], [-2.812, -0.003, 12.31], [-4.229, -7.308, 12.296], [-2.825, -4.867, 12.323], [-1.41, -2.436, 12.333], [-8.444, -0.001, 12.307], [-1.416, -7.302, 12.298], [-8.454, -4.868, 12.326], [-7.047, -4.059, 11.358], [-5.63, -1.63, 11.353], [-7.035, -8.935, 11.345], [-5.635, -6.491, 11.346], [-4.228, -4.058, 11.357], [-2.81, -1.631, 11.359], [-4.217, -8.939, 11.346], [-2.823, -6.484, 11.349], [-1.416, -4.055, 11.364], [-0.006, -1.631, 11.359], [-1.408, -8.935, 11.347], [-0.008, -6.484, 11.35], [-7.034, -4.061, 9.357], [-5.627, -1.624, 9.357], [-7.034, -8.935, 9.357], [-5.627, -6.498, 9.357], [-4.22, -4.061, 9.357], [-2.814, -1.624, 9.357], [-4.22, -8.935, 9.357], [-2.814, -6.498, 9.357], [-1.407, -4.061, 9.357], [0.0, -1.624, 9.357], [-1.407, -8.935, 9.357], [0.0, -6.498, 9.357], [-7.028, -4.067, 7.378], [-5.622, -1.63, 7.378], [-7.028, -8.94, 7.378], [-5.622, -6.504, 7.378], [-4.215, -4.067, 7.378], [-2.808, -1.63, 7.378], [-4.215, -8.94, 7.378], [-2.808, -6.504, 7.378], [-1.401, -4.067, 7.378], [-8.435, -1.63, 7.378], [-1.401, -8.94, 7.378], [-8.435, -6.504, 7.378], [-5.62, -3.255, 6.389], [-4.214, -0.819, 6.389], [-5.62, -8.129, 6.389], [-4.214, -5.692, 6.389], [-2.807, -3.255, 6.389], [-1.4, -0.819, 6.389], [-2.807, -8.129, 6.389], [-1.4, -5.692, 6.389], [-8.434, -3.255, 6.389], [-7.027, -0.819, 6.389], [-8.434, -8.129, 6.389], [-7.027, -5.692, 6.389], [-7.027, -2.443, 5.5], [-5.62, -0.006, 5.5], [-7.027, -7.317, 5.5], [-5.62, -4.88, 5.5], [-4.213, -2.443, 5.5], [-2.807, -0.006, 5.5], [-4.213, -7.317, 5.5], [-2.807, -4.88, 5.5], [-1.4, -2.443, 5.5], [-8.434, -0.006, 5.5], [-1.4, -7.317, 5.5], [-8.434, -4.88, 5.5], [-8.292, -8.647, 17.676], [-10.767, -10.215, 17.65], [-8.983, -5.96, 17.656], [-11.46, -7.509, 17.664], [-13.767, -9.461, 17.63], [-7.678, -11.256, 17.653], [-9.879, -3.22, 17.658], [-12.11, -4.896, 17.632], [-5.986, -6.729, 17.627], [-12.946, -2.344, 17.635], [-6.823, -4.079, 17.643], [-6.809, -9.003, 20.031], [-9.149, -10.753, 20.011], [-7.556, -6.343, 20.019], [-9.886, -8.093, 19.989], [-12.209, -9.854, 20.017], [-6.061, -1.904, 20.01], [-8.349, -3.676, 20.009], [-10.625, -5.437, 20.003], [-12.956, -7.195, 20.025], [-11.422, -2.771, 20.007], [-13.706, -4.544, 20.006], [-8.353, -8.542, 22.438], [-10.655, -10.314, 22.438], [-9.12, -5.884, 22.438], [-11.422, -7.656, 22.438], [-13.724, -9.428, 22.438], [-7.585, -11.2, 22.438], [-9.888, -3.225, 22.438], [-12.19, -4.998, 22.438], [-6.051, -6.77, 22.438], [-12.957, -2.339, 22.438], [-6.818, -4.111, 22.438], [-6.818, -8.985, 24.768], [-9.12, -10.757, 24.768], [-7.585, -6.327, 24.768], [-9.888, -8.099, 24.768], [-12.19, -9.871, 24.768], [-6.051, -1.896, 24.768], [-8.353, -3.668, 24.768], [-10.655, -5.441, 24.768], [-12.957, -7.213, 24.768], [-11.422, -2.782, 24.768], [-13.724, -4.554, 24.768]]}, "structure_relaxed_by_DFT": {"cell_angstrom": [[-8.441, 0.0, 0.0], [0.0, -9.747, 0.0], [0.0, 0.0, 30.268]], "elements": ["Pd", "Pd", "Pd", "Pd", "Pd", "Pd", "Pd", "Pd", "Pd", "Pd", "Pd", "Pd", "O", "O", "O", "O", "O", "O", "O", "O", "O", "O", "O", "O", "Co", "Co", "Co", "Co", "Co", "Co", "Co", "Co", "Co", "Co", "Co", "Co", "O", "O", "O", "O", "O", "O", "O", "O", "O", "O", "O", "O", "Pd", "Pd", "Pd", "Pd", "Pd", "Pd", "Pd", "Pd", "Pd", "Pd", "Pd", "Pd", "O", "O", "O", "O", "O", "O", "O", "O", "O", "O", "O", "O", "Co", "Co", "Co", "Co", "Co", "Co", "Co", "Co", "Co", "Co", "Co", "Co", "O", "O", "O", "O", "O", "O", "O", "O", "O", "O", "O", "O", "Ta", "Ta", "Ta", "Ta", "Ta", "Ta", "Ta", "Ta", "Ta", "Ta", "Ta", "Ta", "Ta", "Ta", "Ta", "Ta", "Ta", "Ta", "Ta", "Ta", "Ta", "Ta", "Ta", "Ta", "Ta", "Ta", "Ta", "Ta", "Ta", "Ta", "Ta", "Ta", "Ta", "Ta", "Ta", "Ta", "Ta", "Ta", "Ta", "Ta", "Ta", "Ta", "Ta", "Ta"], "positions_angstrom": [[-5.616, -3.278, 15.428], [-4.132, -0.844, 15.442], [-5.696, -8.124, 15.386], [-4.415, -5.856, 15.408], [-2.878, -3.216, 15.471], [-1.105, -0.809, 15.452], [-2.783, -8.365, 15.354], [-1.734, -5.649, 15.449], [-8.384, -3.244, 15.475], [-6.843, -0.713, 15.411], [-8.562, -7.853, 15.348], [-7.153, -5.638, 15.447], [-5.634, -3.25, 13.274], [-4.22, -0.81, 13.277], [-5.634, -8.119, 13.248], [-4.237, -5.69, 13.266], [-2.819, -3.244, 13.296], [-1.399, -0.808, 13.284], [-2.823, -8.114, 13.236], [-1.425, -5.684, 13.283], [-8.444, -3.25, 13.298], [-7.035, -0.81, 13.265], [-8.447, -8.122, 13.236], [-7.047, -5.687, 13.28], [-7.041, -2.438, 12.318], [-5.629, -0.001, 12.303], [-7.041, -7.307, 12.297], [-5.638, -4.87, 12.312], [-4.225, -2.436, 12.318], [-2.814, -0.002, 12.306], [-4.228, -7.305, 12.293], [-2.824, -4.866, 12.319], [-1.41, -2.436, 12.328], [-8.444, -0.002, 12.302], [-1.416, -7.303, 12.295], [-8.452, -4.87, 12.323], [-7.047, -4.059, 11.354], [-5.632, -1.629, 11.35], [-7.035, -8.936, 11.34], [-5.636, -6.489, 11.343], [-4.229, -4.056, 11.352], [-2.814, -1.631, 11.354], [-4.22, -8.938, 11.342], [-2.822, -6.483, 11.344], [-1.414, -4.058, 11.358], [-0.007, -1.63, 11.353], [-1.411, -8.935, 11.342], [-0.007, -6.486, 11.346], [-7.034, -4.061, 9.357], [-5.627, -1.624, 9.357], [-7.034, -8.935, 9.357], [-5.627, -6.498, 9.357], [-4.22, -4.061, 9.357], [-2.814, -1.624, 9.357], [-4.22, -8.935, 9.357], [-2.814, -6.498, 9.357], [-1.407, -4.061, 9.357], [0.0, -1.624, 9.357], [-1.407, -8.935, 9.357], [0.0, -6.498, 9.357], [-7.028, -4.067, 7.378], [-5.622, -1.63, 7.378], [-7.028, -8.94, 7.378], [-5.622, -6.504, 7.378], [-4.215, -4.067, 7.378], [-2.808, -1.63, 7.378], [-4.215, -8.94, 7.378], [-2.808, -6.504, 7.378], [-1.401, -4.067, 7.378], [-8.435, -1.63, 7.378], [-1.401, -8.94, 7.378], [-8.435, -6.504, 7.378], [-5.62, -3.255, 6.389], [-4.214, -0.819, 6.389], [-5.62, -8.129, 6.389], [-4.214, -5.692, 6.389], [-2.807, -3.255, 6.389], [-1.4, -0.819, 6.389], [-2.807, -8.129, 6.389], [-1.4, -5.692, 6.389], [-8.434, -3.255, 6.389], [-7.027, -0.819, 6.389], [-8.434, -8.129, 6.389], [-7.027, -5.692, 6.389], [-7.027, -2.443, 5.5], [-5.62, -0.006, 5.5], [-7.027, -7.317, 5.5], [-5.62, -4.88, 5.5], [-4.213, -2.443, 5.5], [-2.807, -0.006, 5.5], [-4.213, -7.317, 5.5], [-2.807, -4.88, 5.5], [-1.4, -2.443, 5.5], [-8.434, -0.006, 5.5], [-1.4, -7.317, 5.5], [-8.434, -4.88, 5.5], [-8.306, -8.639, 17.645], [-10.757, -10.244, 17.631], [-8.978, -5.937, 17.635], [-11.421, -7.524, 17.645], [-13.753, -9.465, 17.608], [-7.658, -11.261, 17.661], [-9.872, -3.223, 17.656], [-12.105, -4.907, 17.64], [-5.978, -6.724, 17.613], [-12.937, -2.364, 17.646], [-6.81, -4.066, 17.649], [-6.796, -8.993, 20.002], [-9.149, -10.746, 20.004], [-7.543, -6.339, 20.004], [-9.871, -8.092, 19.98], [-12.201, -9.846, 20.002], [-6.052, -1.898, 20.009], [-8.341, -3.669, 20.008], [-10.6, -5.437, 19.999], [-12.946, -7.19, 20.004], [-11.408, -2.771, 20.006], [-13.696, -4.539, 20.007], [-8.34, -8.537, 22.358], [-10.642, -10.31, 22.358], [-9.108, -5.879, 22.358], [-11.41, -7.651, 22.358], [-13.712, -9.424, 22.358], [-7.573, -11.196, 22.358], [-9.875, -3.221, 22.358], [-12.177, -4.993, 22.358], [-6.038, -6.765, 22.358], [-12.945, -2.335, 22.358], [-6.806, -4.107, 22.358], [-6.806, -8.98, 24.688], [-9.108, -10.753, 24.688], [-7.573, -6.322, 24.688], [-9.875, -8.094, 24.688], [-12.177, -9.866, 24.688], [-6.038, -1.892, 24.688], [-8.34, -3.664, 24.688], [-10.642, -5.436, 24.688], [-12.945, -7.208, 24.688], [-11.41, -2.778, 24.688], [-13.712, -4.55, 24.688]]}, "work_of_adhesion_is_capped": "The calculated work to part is larger than the metal's own work of cohesion, so the work of adhesion is the latter. The work to part is the interface's, and a margin of under about 0.1 J/m² doesn't settle which would break first.", "notes_on_the_results": {"known_limit": "There is no Hubbard U, and no spin unless the metal is a magnet, so the oxide's metal ions at the cut face may be poorly described. ", "warnings": ["The ceramic itself would cleave for less than the work of adhesion, at 5.01 J/m².", "By PET-MAD's energies of known phases, these two would react, by 0.93 eV an atom. This is their contact before any new phase has grown."]}, "run_times": ["search of a film's placings with PET-MAD (140 atoms): 86 s on 16 vCPUs (AMD EPYC).", "r²SCAN+rVV10 relaxation of a slab, 5 runs (44 to 140 atoms): 61 to 859 s each on 16 vCPUs (AMD EPYC, Intel Xeon)."]}